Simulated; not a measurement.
{"formula": "C6H2Cl3NO2", "space_group": "P-1", "property": "Bader charges", "method": {"name": "r²SCAN+rVV10, with Bader's analysis of the density", "program": "our DFT code", "known_error": "In our tests on over 100 crystals, our DFT code's and VASP's mean charges of an element differed by 0.01 e in the median, and by about 0.3 e at most, in perchlorates, where our DFT code's match a calculation with all the electrons."}, "notes": ["Sites are numbered by element in the order of the structure's list, and are given only where an element's atoms differ by 0.05 e or more.", "A Bader charge is not an oxidation state: in a salt it's usually smaller, and in an alloy it also counts how the atoms share the space.", "Our own script averages the atoms' charges, and gives any maximum of the density on a bond between two like atoms of a non-metal or metalloid to those atoms.", "The remaining notes are on the crystal's structure and ground state.", "In a crystal of molecules, the gap in r²SCAN+rVV10 was typically 35 to 45% narrower than by G₀W₀ in our tests."], "structure": {"cell": {"a": 7.329, "b": 7.666, "c": 14.233, "alpha": 84.88, "beta": 78.54, "gamma": 82.37}, "sites": [["C", "2i", 0.0286, 0.2492, 0.4891], ["C", "2i", 0.0709, 0.5305, 0.6613], ["C", "2i", 0.1146, 0.3984, 0.3319], ["C", "2i", 0.1636, 0.2889, 0.4081], ["C", "2i", 0.1585, 0.6776, 0.5079], ["C", "2i", 0.209, 0.5664, 0.5829], ["C", "2i", 0.2029, 0.0606, 0.9405], ["C", "2i", 0.2213, 0.1027, 0.0306], ["C", "2i", 0.2551, 0.8874, 0.9165], ["C", "2i", 0.291, 0.9745, 0.0954], ["C", "2i", 0.326, 0.7567, 0.9777], ["C", "2i", 0.3447, 0.8016, 0.067], ["H", "2i", 0.1494, 0.1599, 0.8906], ["H", "2i", 0.2185, 0.4301, 0.2696], ["H", "2i", 0.3522, 0.5077, 0.5806], ["H", "2i", 0.3666, 0.6236, 0.9558], ["O", "2i", 0.0033, 0.3842, 0.8105], ["O", "2i", 0.155, 0.9502, 0.7723], ["O", "2i", 0.2823, 0.33, 0.7262], ["O", "2i", 0.2992, 0.6901, 0.7985], ["N", "2i", 0.1233, 0.4066, 0.7383], ["N", "2i", 0.2353, 0.8393, 0.8221], ["Cl", "2i", 0.0898, 0.1158, 0.5831], ["Cl", "2i", 0.1552, 0.3161, 0.0631], ["Cl", "2i", 0.3129, 0.0271, 0.2061], ["Cl", "2i", 0.3285, 0.7225, 0.4101], ["Cl", "2i", 0.3947, 0.2051, 0.4027], ["Cl", "2i", 0.4429, 0.6442, 0.1414]], "relaxed_in": "r²SCAN+rVV10", "starting_structure": "a measured one from the Crystallography Open Database"}, "values": {"mean_charges_e": {"C": 0.13, "H": 0.16, "O": -0.48, "N": 0.38, "Cl": -0.17}, "charges_of_unlike_sites_e": {"C1": 0.15, "C2": 0.25, "C3": 0.07, "C4": 0.12, "C5": 0.12, "C6": 0.07, "C7": 0.06, "C8": 0.11, "C9": 0.23, "C10": 0.15, "C11": 0.07, "C12": 0.13}, "mean_basin_volumes_Å3": {"C": 9.4, "H": 5.3, "O": 16.4, "N": 6.9, "Cl": 28.5}}, "ground_state": {"method": "r²SCAN+rVV10", "program": "our DFT code", "energy_above_hull_meV_per_atom": 405, "magnetic_order": "none"}, "notes_on_the_results": {"notes": ["The remaining notes are on the crystal's structure and ground state.", "Its volume ends 6% smaller than in the measured structure from which it began. The calculation leaves out thermal and zero-point expansion."]}, "run_times": {"this_property": ["Our DFT code, r²SCAN+rVV10 single point with Bader charges (56 atoms, 60 k-points): 63 s on 16 vCPUs (Intel Xeon)."]}}